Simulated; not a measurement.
{"formula": "Ag2SnTe2Se", "space_group": "Cmc2_1", "property": "point defect", "of": {"defect": "Se on Te's site"}, "method": {"name": "HSE06 supercell at one k-point, with the atoms held where r²SCAN+rVV10 left them after a search in PBEsol, and corrected for its size", "program": "VASP 6.6.1, with our DFT code for the band gap and the permittivities, and pydefect 0.10.1 for the correction"}, "notes": ["An electron that might trap itself beside it wasn't sought. Only the nearest neighbours are listed, so longer bonds may be left out.", "The remaining notes are on the crystal's structure and ground state.", "The ground state's two gaps alone don't show whether spin–orbit coupling has inverted the bands.", "r²SCAN+rVV10 puts Cu's and Ag's filled d levels too high, so such a compound's gap is typically 0.6 to 1.1 eV too narrow, and can close."], "caution": "Some of these results are doubtful; see the notes after them.", "structure": {"cell": {"a": 13.449, "b": 7.629, "c": 7.246}, "sites": [["Ag", "8b", 0.1559, 0.1683, 0], ["Sn", "4a", 0, 0.3402, 0.494], ["Te", "8b", 0.1681, 0.1746, 0.379], ["Se", "4a", 0, 0.3385, 0.8631]], "relaxed_in": "r²SCAN+rVV10", "starting_structure": "a calculated one from the Alexandria database"}, "values": {"host_band_gap_eV": 0.54, "stable_charges": [0], "transition_levels": []}, "ground_state": {"method": "r²SCAN+rVV10", "program": "our DFT code", "energy_above_hull_meV_per_atom": 58, "magnetic_order": "none"}, "notes_on_the_results": {"notes": ["Charges from +2 to −2 were calculated, in a supercell of 48 atoms whose images lie 10.5 Å apart. There, at one mean-value k-point, away from Γ, VASP relaxed 15 defect structures with PBEsol, and then, with r²SCAN+rVV10, the best at each charge that the defect held. A relaxation stops, often at its first step in the second functional, once it is predicted to gain under 4 meV more in the first or 8 meV in the second, and that gain is counted. One that runs out of steps may have up to 50 meV left. The size correction (after Kumagai and Oba) uses a static permittivity of 12.0 to 14.3 by axis, from our DFT code's perturbation theory with r²SCAN. That functional gives this crystal a direct gap of only 0.20 eV, so the permittivity is a rough one, from a coarse k-mesh that avoids the points of high symmetry.", "VASP then ran HSE06 on one of the defect's structures and on the perfect cell, with the atoms held. Those are the states that were stable in r²SCAN or might become so, and the hybrid hasn't tested any other charge. The valence-band top is the perfect cell's highest level, moved by r²SCAN's step from its k-point to the true top, and the gap of 0.5 eV is HSE06's by our DFT code. These values leave out spin–orbit coupling, which narrows the ground state's gap by 0.09 eV.", "The defect is neutral at every Fermi level, with no level found in the gap. No positive state was found to be stable in the gap. No negative state was found to be stable in the gap.", "Counting from the valence-band top, the study from r²SCAN+rVV10's energies, in the same gap, has no level in the gap.", "At a charge of 0, it has 1 Sn at 2.53 Å and 3 Ag at 2.62 to 2.69 Å, where Te had 1 Sn at 2.72 Å and 3 Ag at 2.75 to 2.79 Å."], "on_the_method": {"known_error": "This sort of defect wasn't checked systematically, but donors' levels deeper than 0.1 eV were 0.3 eV from measured ones on average, and anion vacancies' 0.5 eV."}}, "run_times": {"this_property": ["Our DFT code, r²SCAN single point, 2 runs (12 atoms): 32 s (36 k-points) and 43 s (5×5×5 k-mesh) on 4 vCPUs (Intel Xeon).", "Our DFT code, r²SCAN single point with band energies, 2 runs (12 atoms, 72 k-points): 37 s (bands at 11 k-points) and 3.5 min (bands at 76 k-points) on 4 vCPUs.", "Our DFT code, HSE06 single point with band energies, 2 runs (12 atoms, 48 k-points): 4.6 min (bands at 2 k-points) and 5.1 min (bands at 4 k-points) on 16 vCPUs (AMD EPYC).", "Our DFT code, HSE06 single point (12 atoms, 48 k-points): 3.4 min on 16 vCPUs (AMD EPYC).", "Our DFT code, r²SCAN single point with band energies (12 atoms, 64 k-points, bands at 4 k-points): 21 s on 4 vCPUs (AMD EPYC).", "Our DFT code, r²SCAN DFPT permittivity and Born charges with their ground state (12 atoms, 3×3×3 k-mesh): 3.4 min on 16 vCPUs (AMD EPYC).", "Our DFT code, r²SCAN DFPT Γ-point phonons with their ground state (12 atoms, 3×3×3 k-mesh): 40 min on 16 vCPUs (AMD EPYC).", "pydefect, finite-size charge corrections, 13 runs: 2 to 3 s each on 4 vCPUs (AMD EPYC), summing to 30 s.", "Its runs, timed or not, include those on the perfect crystal, and the semilocal search for the defect's structures."]}}